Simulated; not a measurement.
{"formula": "CsSc2F7", "space_group": "Cmmm", "property": "band gap", "method": {"name": "HSE06, without phonons or spin–orbit coupling, but for the values that name the coupling", "program": "dft"}, "notes": ["Coordinates of k are in the reciprocal axes of the conventional cell."], "structure": {"cell": {"a": 6.512, "b": 11.096, "c": 4.116}, "sites": [["Cs", "2a", 0, 0, 0], ["Sc", "4j", 0, 0.31, 0.5], ["F", "2c", 0.5, 0, 0.5], ["F", "4i", 0, 0.3052, 0], ["F", "8q", 0.1903, 0.1515, 0.5]], "relaxed_in": "r²SCAN", "starting_structure": "a calculated one, made by putting other elements into a structure from the Materials Project or the Crystallography Open Database and relaxing it with the learned potential PET-OMat"}, "values": {"band_gap_eV": 7.93, "gap_type": "indirect", "valence_top_at": "zone-boundary point k = (0.5, 0.5, 0.5)", "conduction_bottom_at": "zone-boundary point k = (0, 1, 0)", "least_direct_gap_eV": 8.2, "least_direct_gap_at": "zone-boundary point k = (0, 1, 0)", "band_gap_with_spin_orbit_eV": 7.92}, "ground_state": {"method": "r²SCAN", "program": "dft", "energy_above_hull_meV_per_atom": 8, "band_gap_eV": 6.18, "magnetic_order": "none"}, "notes_on_the_results": {"notes": ["The gap with spin–orbit coupling is HSE06's, less the 0.01 eV that the coupling takes from the gap in r²SCAN on this structure."], "on_the_method": {"known_error": "In our tests on 19 halides to which it gave over 6 eV, HSE06 was 2 eV narrower than the measured gap on average."}}, "run_times": {"this_property": ["HSE06 single point with band energies (10 atoms, 45 k-points, bands at 5 k-points): 11 s on 16 vCPUs (Intel Xeon).", "r²SCAN+SOC single point with band energies (10 atoms, 60 k-points, with a search for the band edges over many further k-points): 7 s on 16 vCPUs (Intel Xeon).", "Together these used 4.8 vCPU-minutes.", "Of these, the runs added for a study of the band edges with spin–orbit coupling (methods run: r²SCAN+SOC) used 1.9 vCPU-minutes.", "A calculation may also rest on runs that weren't added for it."]}}